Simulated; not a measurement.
{"formula": "C14H6Br2O2", "space_group": "P-1", "property": "relaxed structure and formation energy", "method": {"name": "r²SCAN+rVV10", "program": "dft", "known_error": "On molecular and organic crystals with hydrogen in our tests, none with a Hubbard U, it put 14 formation energies 0.1 eV per atom below their measured enthalpies, and made volumes 5% too small, on average. Its competing phases and elements may have used any of our builds. Put on one zero, their energies agreed within 0.13 meV per atom in nine of ten, but about one magnetic run in fifty ended in another state."}, "notes": ["The hull is built from a list of measured and predicted phases of these elements, in the same method. Most of those were relaxed by a learned potential and then loosely by DFT, which in a few left the potential's cell as it was.", "The formation energy leaves out zero-point energy, which matters with so much hydrogen.", "The cohesive energy is relative to free atoms, and not to free molecules.", "An organic compound can lie far above the hull and still keep, since its bonds change only over high barriers.", "The groups are judged by their atoms' distances, and leave out bonds to metals.", "A label such as C1 counts that element's sites, in the structure's order.", "The formation energy is relative to graphite, H₂ molecules, O₂ molecules and solid Br₂.", "Our list of phases has no other structure of this formula, so none was compared."], "caution": "Some of these results are doubtful; see the notes after them.", "structure": {"cell": {"a": 7.148, "b": 7.908, "c": 11.224, "alpha": 73.75, "beta": 76.39, "gamma": 64.57}, "sites": [["C", "2i", 0.1835, 0.2668, 0.2911], ["C", "2i", 0.1967, 0.3755, 0.3646], ["C", "2i", 0.2048, 0.0795, 0.339], ["C", "2i", 0.2261, 0.296, 0.489], ["C", "2i", 0.235, 0.9999, 0.4645], ["C", "2i", 0.2408, 0.1087, 0.5427], ["C", "2i", 0.2511, 0.1393, 0.7563], ["C", "2i", 0.2594, 0.7992, 0.5117], ["C", "2i", 0.2677, 0.0638, 0.8824], ["C", "2i", 0.2591, 0.0284, 0.6762], ["C", "2i", 0.2843, 0.8365, 0.7279], ["C", "2i", 0.2942, 0.8741, 0.9307], ["C", "2i", 0.2946, 0.7104, 0.6498], ["C", "2i", 0.3024, 0.7595, 0.855], ["H", "2i", 0.1852, 0.521, 0.3263], ["H", "2i", 0.1999, -0.0078, 0.2818], ["H", "2i", 0.2375, 0.3852, 0.5425], ["H", "2i", 0.2342, 0.2866, 0.7218], ["H", "2i", 0.2618, 0.1521, 0.9426], ["H", "2i", 0.3257, 0.6108, 0.8908], ["O", "2i", 0.2535, 0.7013, 0.4474], ["O", "2i", 0.3269, 0.5418, 0.6888], ["Br", "2i", 0.1364, 0.3773, 0.1224], ["Br", "2i", 0.3301, 0.7711, 0.1019]], "relaxed_in": "r²SCAN+rVV10", "before_relaxation": {"source": "a measured one from the Crystallography Open Database", "space_group": "P-1", "cell": {"a": 7.307, "b": 7.976, "c": 11.348, "alpha": 73.87, "beta": 77.32, "gamma": 64.94}, "sites": [["C", "2i", 0.183, 0.262, 0.2859], ["C", "2i", 0.202, 0.366, 0.3631], ["C", "2i", 0.208, 0.078, 0.3375], ["C", "2i", 0.223, 0.293, 0.4833], ["C", "2i", 0.238, 0.999, 0.4617], ["C", "2i", 0.245, 0.104, 0.5382], ["C", "2i", 0.257, 0.133, 0.7538], ["C", "2i", 0.258, 0.795, 0.5083], ["C", "2i", 0.272, 0.061, 0.8792], ["C", "2i", 0.273, 0.018, 0.6719], ["C", "2i", 0.286, 0.833, 0.7254], ["C", "2i", 0.295, 0.87, 0.9266], ["C", "2i", 0.297, 0.709, 0.6443], ["C", "2i", 0.31, 0.757, 0.8522], ["H", "2i", 0.2006, 0.4899, 0.3286], ["H", "2i", 0.2039, 0.0015, 0.2875], ["H", "2i", 0.2217, 0.3713, 0.5335], ["H", "2i", 0.2357, 0.2624, 0.7215], ["H", "2i", 0.2671, 0.1373, 0.9317], ["H", "2i", 0.337, 0.6263, 0.8851], ["O", "2i", 0.2519, 0.6996, 0.446], ["O", "2i", 0.3219, 0.5456, 0.6877], ["Br", "2i", 0.1403, 0.3714, 0.1214], ["Br", "2i", 0.3288, 0.7707, 0.0971]]}}, "values": {"formation_energy_eV_per_atom": -0.063, "energy_above_hull_meV_per_atom": 282, "cohesive_energy_eV_per_atom": 5.5, "band_gap_eV": 1.43, "gap_is_direct": true, "least_direct_gap_eV": 1.43, "density_g_per_cm3": 2.23, "volume_Å3_per_atom": 11.36, "magnetic_order": "none", "covalent_groups_of_non_metals_per_formula_unit": {"C14H6Br2O2": 1}, "dimensions_of_bonding": 0, "is_polar": false, "nearest_neighbours_Å": {"C–H": 1.08, "C–O": 1.22, "C–C": 1.38, "C–Br": 1.89}, "neighbours": {"C1 and C12": "2 C at 1.38 to 1.39 Å (121° apart) and 1 Br at 1.89 to 1.90 Å", "C2, C3, C4, C7, C9 and C14": "1 H at 1.08 Å and 2 C at 1.38 to 1.40 Å (C–C–C 119 to 121°)", "C5, C6, C10 and C11": "3 C at 1.40 to 1.47 Å", "C8 and C13": "1 O at 1.22 Å and 2 C at 1.47 to 1.54 Å", "H1, H2, H3, H4, H5 and H6": "1 C at 1.08 Å", "O1 and O2": "1 C at 1.22 Å", "Br1 and Br2": "1 C at 1.89 to 1.90 Å"}, "lowest_mixture_of_other_formulas": [{"formula": "C", "share_of_atoms": 0.583}, {"formula": "(H3O)Br", "space_group": "R3m", "share_of_atoms": 0.417, "formation_energy_eV_per_atom": -0.827, "structure_is_from": "the Materials Project"}], "energy_above_that_mixture_meV_per_atom": 282}, "measured": ["Measured at 100 K: a = 7.307 Å, b = 7.976 Å, c = 11.348 Å, α = 73.87°, β = 77.32° and γ = 64.94° (Gautrot et al., Journal of Materials Chemistry, 2009; COD 7200968). The relaxed volume is 4.6% smaller. In the measured cell, the relaxed fractional coordinates put every atom but H within 0.12 Å of its measured place, and every H within 0.25 Å. A measured place of H is often rough, above all where it was found with X-rays, which hardly see H and put it too near the atom that it is bonded to.", "Measured: volume 11.91 Å³/atom (100 K, diffraction)."], "notes_on_the_results": {"notes": ["DFT reaches this structure both by itself and after a learned potential has taken the relaxation's first steps. No distortion of lower symmetry was looked for, except any that an order of spins or orbitals brings, so the crystal may be unstable against one.", "The strongest bonds, judged by their lengths, form separate C₁₄H₆O₂Br₂ groups, and the shortest contact between those is H–O at 2.29 Å. Between atoms other than H it is O–O at 3.09 Å.", "No moments survive from a start with parallel spins.", "The band gap is direct, at the zone-boundary point k = (0, 0.5, 0). The conduction bands are as low at the zone-boundary point k = (0, 0.5, 0.5), to within 0.01 eV. Here k is in the reciprocal axes of the conventional cell.", "In our tests on crystals of molecules, so narrow a gap in r²SCAN+rVV10 was typically 25 to 40% narrower than HSE06's, which may itself be too narrow."]}, "run_times": {"relaxation_and_ground_state": ["The learned potential PET-MAD, first guess at the structure, which DFT may not use (48 atoms): 23 s on 4 vCPUs (Intel Xeon).", "r²SCAN+rVV10 single point, 2 runs (48 atoms, 18 k-points, spin-polarised): 11 to 14 s each on 16 vCPUs (AMD EPYC).", "r²SCAN+rVV10 relaxation, 5 runs (48 atoms): from 9 s (18 k-points, 2 steps) to 30 s (18 k-points, 13 steps) on 16 vCPUs (AMD EPYC), summing to 95 s.", "r²SCAN+rVV10 single point with band energies, 2 runs (48 atoms, 18 k-points): 14 s (bands at 53 k-points) and 21 s (bands at 89 k-points) on 16 vCPUs (AMD EPYC).", "Together these used 43 vCPU-minutes."]}}